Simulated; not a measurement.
{"formula": "RuTe2", "space_group": "Pnnm", "property": "large polarons", "method": {"name": "r²SCAN, by Fröhlich's model and Feynman's solution of it, from the band masses, the Born charges and the vibrations at Γ", "program": "dft", "known_error": "In our tests on six simple semiconductors and halides, the electrons' coupling lay within 20% of the value that follows from measurements in five (listed by Devreese, arXiv:cond-mat/0004497) and was half of it in CuCl (whose measured phonon we took from memory), and holes, edges of d or f bands and compounds of Pb, Bi or Po weren't tested."}, "notes": ["Spin–orbit coupling is left out. Where the edge is made of the p, d or f levels of Te, it can change a mass severalfold, and the other values change with the mass.", "Masses are in electron masses, at the polar phonons' energy from each band edge, and α is the Fröhlich coupling. The model leaves out short-range forces, which can trap a carrier whatever its α.", "Here k is in the reciprocal vectors of the cell that is given."], "caution": "Some of these results are doubtful; see the notes after them.", "structure": {"cell": {"a": 5.334, "b": 6.441, "c": 4.039}, "sites": [["Ru", "2a", 0, 0, 0], ["Te", "4g", 0.2196, 0.3671, 0]], "relaxed_in": "r²SCAN", "starting_structure": "a measured one from the Crystallography Open Database"}, "values": {"electron_frohlich_coupling": 0.299, "electron_polaron_binding_meV": 8.7, "electron_polaron_mass_m_e": 0.9, "hole_frohlich_coupling": 0.206, "hole_polaron_binding_meV": 6.0, "hole_polaron_mass_m_e": 0.42, "mean_longitudinal_polar_phonon_meV": 29}, "ground_state": {"method": "r²SCAN", "program": "dft", "energy_above_hull_meV_per_atom": 0, "magnetic_order": "none"}, "notes_on_the_results": {"notes": ["ε∞ is 17.71 and ε₀ is 24.0, and 1/ε∞ − 1/ε₀, as a mean over directions, is 0.0146. The longitudinal polar modes that screen most lie between 20 and 33 meV.", "Electrons, at the zone-boundary point k = (0, 0.5, 0.5): the conductivity mass is 0.85, and α uses ⟨√m⟩² = 0.89, over 2 bands. Summed over the polar modes, α is 0.30, and with a mean phonon of 29 meV the length √(ħ/2mω) is 12.1 Å. The polaron is bound by 8.7 meV, and its mass is 0.90. By direction and band, the masses run from about 0.35 to 2.9 or more, so one mass stands for them only roughly.", "Holes, at a point near k = (0.36, 0, 0): the conductivity mass is 0.40, and α uses ⟨√m⟩² = 0.42. Summed over the polar modes, α is 0.21, and with a mean phonon of 29 meV the length √(ħ/2mω) is 17.7 Å. The polaron is bound by 6.0 meV, and its mass is 0.42.", "With so narrow a calculated gap, ε∞ and a light band's mass can be far off, and the polarons' values with them.", "The remaining notes are on the crystal's structure and ground state.", "Without spin–orbit coupling, a narrow gap in r²SCAN of a compound of Sb, Te, Hg or Tl can be too wide as well as too narrow."]}, "run_times": {"this_property": ["r²SCAN DFPT Γ-point phonons, permittivity and Born charges with their ground state (6 atoms, 160 k-points, 640-point k-mesh for the field's response in a reduced basis): 3.1 min on 16 vCPUs (Intel Xeon).", "r²SCAN single point with band energies, 3 runs (6 atoms, 160 k-points): from 7 s (bands at 1 k-point) to 12 s (bands at 99 k-points) on 4 vCPUs (Intel Xeon), summing to 30 s.", "Together these used 52 vCPU-minutes."]}}